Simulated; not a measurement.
{"formula": "RhIrZnSn", "space_group": "F-43m", "property": "plasma frequency and Fermi velocity", "method": {"name": "r²SCAN", "program": "The DFT code and BoltzTraP2 26.3.1", "known_error": "In our tests on 28 metals, its plasma frequencies missed the measured ones by 13% in the median and were mostly too high, most of all in the magnets Fe and FeSn, at 1.7 and 2.6 times the measured."}, "notes": ["BoltzTraP2 interpolated the bands from 286 irreducible k-points. The sums over the Fermi surface are at 300 K, without spin–orbit coupling. The plasma frequency is Drude's, unscreened. All electrons are taken to have one mean free path λ, which isn't calculated. Correlations that make electrons heavier are left out."], "values": {"plasma_frequency_eV": 5.01, "rms_fermi_velocity_1e5_m_per_s": 5.35, "resistivity_times_mean_free_path_1e-16_ohm_m2": 14.3}, "structure": {"cell": {"a": 6.229}, "sites": [["Rh", "4a", 0, 0, 0], ["Ir", "4b", 0.5, 0.5, 0.5], ["Zn", "4c", 0.25, 0.25, 0.25], ["Sn", "4d", 0.75, 0.75, 0.75]], "relaxed_in": "r²SCAN", "starting_structure": "a calculated one from the Alexandria database"}, "ground_state": {"method": "r²SCAN", "program": "dft", "energy_above_hull_meV_per_atom": 46, "magnetic_order": "none"}, "notes_on_the_results": {"notes": ["On their own k-mesh, these sums have 0.51 states per eV and atom at the Fermi level."]}, "run_times": {"this_property": ["r²SCAN single point with band energies, 5 runs (4 atoms, 9×9×9 k-mesh): from 8 s (bands at 56 k-points) to 31 s (bands at 320 k-points) on 4 vCPUs, summing to 83 s.", "BoltzTraP2, band interpolation and Boltzmann transport, 3 runs (4 atoms, 5 bands): from 8 s (286 irreducible k-points) to 10 s (120 irreducible k-points) on 4 vCPUs (AMD EPYC), summing to 27 s.", "Together these used 7.3 vCPU-minutes."]}}